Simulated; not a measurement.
{"title": "HCl breaking the Si–Si back bond of (*Si)₃SiCl, on Si(111), with one H on each top Si atom", "sort": "cleavage of a back bond", "process": "chemical etching, by neutral molecules or atoms in a vacuum, with no ions, light or solvent", "equation": "(*Si)₃SiCl + HCl(g) → (*Si)₂SiCl₂ + *SiH", "notation": "A star marks an atom that is bound to the rest of the solid, a dot a dangling bond, and (g) one molecule or atom in the gas.", "surface": "Si(111), with one H on each top Si atom. On the reacting Si atom, Cl took the place of H.", "molecules": ["HCl, hydrogen chloride"], "series": [{"series": "A molecule breaks one of a surface atom's bonds (the proton's relay: none; the surface: Si(111), with one H on each top Si atom; the site: 1; the bond: to *Si (a back bond); the atom's end groups: Cl; the atom's bonds to the solid: 3)", "what_changes": "the etchant", "here": "HCl"}, {"series": "A molecule breaks one of a surface atom's bonds (the etchant: HCl; the proton's relay: none; the surface: Si(111), with one H on each top Si atom; the site: 1; the bond: to *Si (a back bond); the atom's bonds to the solid: 3)", "what_changes": "the atom's end groups", "here": "Cl"}, {"series": "A molecule breaks one of a surface atom's bonds (the etchant: HCl; the proton's relay: none; the atom's end groups: Cl; the atom's bonds to the solid: 3; the kind of bond: one to the solid)", "what_changes": "the surface and its site, and where an atom has unlike bonds the one that breaks", "here": "Si(111), with one H on each top Si atom; site 1; (*Si)₃SiCl; bond to *Si (a back bond)"}, {"series": "A molecule breaks one of a surface atom's bonds (the etchant: HCl; the proton's relay: none; the surface: Si(111), with one H on each top Si atom; the site: 1; the atom's end groups at first: Cl; the kind of bond: one to the solid; the earlier steps' gas: HCl)", "what_changes": "the number of earlier steps on that atom", "here": "0, (*Si)₃SiCl, bond to *Si (a back bond)"}, {"series": "A molecule breaks one of a surface atom's bonds (the etchant: HX; the proton's relay: none; the surface: Si(111), with one H on each top Si atom; the site: 1; the bond: to *Si (a back bond); the atom's end groups: X; the atom's bonds to the solid: 3)", "what_changes": "the halogen X", "here": "Cl"}], "method": {"slab": "The slab was cut from the bulk crystal, with 3 bilayers and an H-capped back. The lowest bilayer and its H are held. For this record DFT relaxed all but the 27 held atoms of the slab's 72 (Si₅₄H₁₇Cl), in a periodic cell of 11.53 by 11.53 Å at 120° (1.15 nm²) that is 25 Å high.", "dft": "Plane-wave PAW DFT, with a cutoff of 510 eV (around which the plane waves fade out), a 2×2 mesh of k-points shifted from Γ by 0.5 and 0.5 of a step, Gaussian smearing of 0.01 eV and a dipole correction. Each gas is one molecule in a box, at the same cutoff. Structures were converged on r²SCAN+rVV10's own forces, to 0.03 eV/Å unless a doubt says otherwise, by our optimiser, in which a learned potential only chooses the next point. Each energy is then a single point with a search for lower electronic states, magnetic ones included. The values in HSE06-D3(BJ), rev-vdW-DF2, RPBE and ωB97M-V are such single points on r²SCAN+rVV10's structures, and not those methods' own minima or saddles. RPBE has no dispersion term, so can put a state that dispersion binds, as it does a large adsorbed molecule, far too high.", "search": "Paths were searched with the potential PET-MAD (PET-MAD-S 1.6, learned from r²SCAN without spin), with D3(BJ) added. From 3 choices of reacting atoms it relaxed 102 poses with the bonds half made, tried to climb from 8 of them to saddles, and drove the bonds from 10 other starts, and found 4 paths, repeats included. 3 of the lowest paths were then tried in DFT. The record gives one that runs downhill from the gas if there is one, and otherwise the lowest, preferring those without side reactions. Each saddle has a negative curvature in DFT, and was followed down on both sides. A lower path, or another reaction altogether, may exist. Any barrier between the gas and the path's start wasn't searched for in DFT. Beside those counts, a second search from 24 new starts, with another learned potential, offered DFT one further path. The lowest product was also sought by a second search, from new starts.", "zero_point_terms": "They are harmonic, from the vibrations of 12 atoms at and around the reacting bonds, with all the others held.", "warnings": "The optimiser's points go through the program's interface for dynamics, which can warn of a trajectory's energy whenever the search jumps to an unrelated structure. A real change of electronic state at a given structure shows against its single point, and is then listed as a doubt."}, "known_errors": ["Where 17 saddles from the same search were set against experiments, mostly for small molecules on silicon and metals, r²SCAN+rVV10's energy from the gas was off by 0.38 eV on average (70% of their mean size), and too low in 16. Against seven measured activation energies of eliminations from silanes, halodisilanes and germanes in the gas, r²SCAN+rVV10 with zero-point terms was off by 0.18 eV on average (8%), and missed our mark on the changes between like reactions (0.28 eV off, or about 100% of their mean size). On those molecules ωB97M-V (7%) and CCSD(T) (5%) met our marks. The highest step of one atom's removal didn't predict the measured activation energies of eight whole etches of Si and SiO₂, and missed our mark. Three of those, all by halogens or their atoms, had a stage for which no path to a stable product was found, and the other five were off by 0.8 eV on average (about 80%).", "In a random 44 steps with a whole barrier, a harder search from another seed moved that by a mean 0.04 eV (3%), and lowered no highest saddle by over 0.05 eV, but in two it found only a barrier 0.3 or 0.5 eV (5 or 48%) higher. Of eight with a partial or stray path, it lowered one by 1.05 eV (75% of those barriers' mean). Of 11 with no barrier, it gave a saddle in one. ", "Energies are electronic ones, extrapolated to no smearing, with no zero-point, thermal or entropy terms and no spin–orbit coupling. They hold for this slab and coverage, and the slab's size wasn't varied for this case."], "doubts": ["Some of these results are doubtful; see the notes after them."], "reacting_bonds": {"mechanism_searched": "The reacting Si atom gains Cl, and the Si atom from which it parts gains H.", "site_and_mechanism": "directly", "bonds_to_form": ["Si46–Cl73", "Si45–H74"], "bonds_to_break": ["Cl73–H74", "Si46–Si45"]}, "outcome": "Two saddles were found on the path. Past the highest saddle the etchant's halogen is on another atom, and the named bond is still whole, so that saddle is another bond's.", "values": [{"quantity": "barrier, on a path by way of another bond", "definition": "The energy of saddle 1 less that of the adsorbed complex. It's the path's largest rise from a minimum to a later saddle. The path itself starts 0.05 eV above the latter, and no barrier between those two was calculated.", "eV": {"r²SCAN+rVV10": 2.01, "HSE06-D3(BJ)": 2.14, "rev-vdW-DF2": 1.9, "RPBE": 2.32, "ωB97M-V": 2.2}, "agreement": "The slab's 4 methods with dispersion span 0.30 eV, or 15% of r²SCAN+rVV10's value.", "zero_point_term_to_add_eV": {"r²SCAN+rVV10": -0.06}}, {"quantity": "saddle's energy from the gas, on a path by way of another bond", "definition": "The energy of saddle 1 less that of the reactants apart. It's negative where the saddle lies below the gas's level.", "eV": {"r²SCAN+rVV10": 1.84, "HSE06-D3(BJ)": 1.92, "rev-vdW-DF2": 1.72, "RPBE": 2.33, "ωB97M-V": 2.03}, "agreement": "The slab's 4 methods with dispersion agree on the sign, and span 0.31 eV, or 17% of r²SCAN+rVV10's value. RPBE, without dispersion, has the same sign as r²SCAN+rVV10.", "zero_point_term_to_add_eV": {"r²SCAN+rVV10": -0.02}}, {"quantity": "reverse barrier, with further reactions", "definition": "The energy of saddle 1 less that of intermediate 1. It's the largest such rise on the way back from the path's end. It isn't that of the equation as written, since other bonds have changed too (in intermediate 1, Si45–Si48 parted).", "eV": {"r²SCAN+rVV10": 1.78, "HSE06-D3(BJ)": 1.85, "rev-vdW-DF2": 1.63, "RPBE": 1.68, "ωB97M-V": 2.05}, "agreement": "The slab's 4 methods with dispersion span 0.42 eV, or 24% of r²SCAN+rVV10's value.", "zero_point_term_to_add_eV": {"r²SCAN+rVV10": -0.1}}, {"quantity": "adsorption energy", "definition": "The energy of the adsorbed complex less that of the reactants apart. It's negative where the gas binds, before it reacts. Only places near the reacting sites were searched.", "eV": {"r²SCAN+rVV10": -0.18, "HSE06-D3(BJ)": -0.22, "rev-vdW-DF2": -0.18, "RPBE": 0.01, "ωB97M-V": -0.18}, "agreement": "The slab's 4 methods with dispersion agree on the sign, and span 0.04 eV, or 22% of r²SCAN+rVV10's value.", "zero_point_term_to_add_eV": {"r²SCAN+rVV10": 0.03}}, {"quantity": "reaction energy", "definition": "The energy of the path's end less that of the reactants apart. It's negative where the step releases energy. The product is the minimum in which this path ends, and may not be the lowest.", "eV": {"r²SCAN+rVV10": 0.24, "HSE06-D3(BJ)": 0.26, "rev-vdW-DF2": 0.25, "RPBE": 0.86, "ωB97M-V": 0.14}, "agreement": "The slab's 4 methods with dispersion agree on the sign, and span 0.12 eV, or 50% of r²SCAN+rVV10's value. RPBE, without dispersion, has the same sign as r²SCAN+rVV10.", "zero_point_term_to_add_eV": {"r²SCAN+rVV10": 0.07}}], "notes": ["Where two minima follow each other on the path, the saddle between them wasn't located. They can differ in conformation or in bonding.", "A separate search over sites and conformers found no product of this equation alone that lies more than 0.05 eV below this path's."], "states": {"about": "All of these are r²SCAN+rVV10's, unless a key names another method. An atom's number is its place in the cell, and a bonded neighbour is any atom within about 1.3 times the sum of the covalent radii, which at a saddle can be a mere contact. Energies count from the surface before the step, with any arriving gas far away. An imaginary wavenumber is from DFT's curvature along a direction that the optimiser's model gave, so its size is a lower limit. Stiff vibrations are the harmonic ones above 1300 cm⁻¹, of the atoms around the reacting bonds alone. Bader's charges are left out where their basins were doubtful, and on a slab with covalent bonds between like atoms, where their signs can mislead. Löwdin's are on another scale, and are too positive by the electrons that their orbitals miss, as their mean shows. A slab's gap and edges are those of the whole thin slab at its k-points, surface states and underside included, so they aren't the material's own. Those points omit Γ, so they can overstate even the slab's gap, and serve only to compare states. Where a molecule has no bound empty level, its LUMO is a state of its box. The dipole is the whole cell's, and is positive where its positive end is on top.", "in_order": [{"state": "the surface before the step", "is": "a minimum", "lengths_Å": {"Si46–Si45": 2.35}, "stiff_vibrations_per_cm": [2152, 2154], "bonded_neighbours_Å": {"Si45": "Si46 2.35, Si54 2.35, Si48 2.35, Si30 2.35", "Si46": "Cl72 2.09, Si37 2.35, Si45 2.35, Si43 2.35"}, "loewdin_charges_e": {"Si45": 0.01, "Si46": 0.38, "mean of all atoms": 0.04}, "gap_eV": {"r²SCAN+rVV10": 1.42, "HSE06-D3(BJ)": 1.84}, "band_edges_from_the_vacuum_eV": {"r²SCAN+rVV10": {"highest_filled": -5.25, "lowest_empty": -3.83}, "HSE06-D3(BJ)": {"highest_filled": -5.49, "lowest_empty": -3.65}}, "dipole_e_Å": -0.13}, {"state": "the arriving gas", "is": "a molecule of HCl", "lengths_Å": {"Cl73–H74": 1.28}, "stiff_vibrations_per_cm": [2972], "bonded_neighbours_Å": {"Cl73": "H74 1.28", "H74": "Cl73 1.28"}, "loewdin_charges_e": {"Cl73": -0.19, "H74": 0.28, "mean of all atoms": 0.05}, "homo_lumo_gap_eV": {"r²SCAN+rVV10": 7.77, "HSE06-D3(BJ)": 8.29}}, {"state": "the adsorbed complex", "is": "a minimum off the path, the lowest that was found with the gas whole, which may lie at another site", "energy_eV": -0.18, "lengths_Å": {"Cl73–H74": 1.29, "H74–Cl72": 2.44, "Cl73–Cl72": 3.72}, "stiff_vibrations_per_cm": [2155, 2157, 2829], "bonded_neighbours_Å": {"Cl72": "Si46 2.11", "Cl73": "H74 1.29", "H74": "Cl73 1.29"}, "loewdin_charges_e": {"Cl72": -0.25, "Cl73": -0.2, "H74": 0.25, "mean of all atoms": 0.04}, "gap_eV": {"r²SCAN+rVV10": 1.42, "HSE06-D3(BJ)": 1.84}, "dipole_e_Å": -0.31}, {"state": "the path's start", "is": "a minimum", "energy_eV": -0.13, "lengths_Å": {"Si46–Cl73": 5.66, "Si45–H74": 4.58, "Cl73–H74": 1.29, "Si46–Si45": 2.34}}, {"state": "saddle 1", "is": "a saddle", "energy_eV": 1.84, "lengths_Å": {"Si46–Cl73": 3.27, "Si45–H74": 1.69, "Cl73–H74": 1.95, "Si46–Si45": 2.38}, "angles_deg": {"H74–Cl73–Si46": 56, "Si45–Si46–Cl73": 74, "Cl73–H74–Si45": 147, "Si46–Si45–H74": 82}, "imaginary_wavenumber_per_cm": 454, "stiff_vibrations_per_cm": [1489, 2168, 2204], "bonded_neighbours_Å": {"Si45": "H74 1.69, Si54 2.33, Si46 2.38, Si30 2.40, Si48 2.77", "Si46": "Cl72 2.07, Si43 2.34, Si37 2.36, Si45 2.38", "Cl73": "none", "H74": "Si48 1.68, Si45 1.69"}, "loewdin_charges_e": {"Si45": 0.14, "Si46": 0.4, "Cl73": -0.49, "H74": 0.05, "mean of all atoms": 0.04}, "gap_eV": {"r²SCAN+rVV10": 1.4, "HSE06-D3(BJ)": 1.83}, "dipole_e_Å": -0.49, "other_bonds_since_the_reactants": "Si48–H74 formed"}, {"state": "intermediate 1", "is": "a minimum", "energy_eV": 0.06, "lengths_Å": {"Si46–Cl73": 3.91, "Si45–H74": 1.49, "Cl73–H74": 2.73, "Si46–Si45": 2.33}, "stiff_vibrations_per_cm": [2120, 2153, 2174], "bonded_neighbours_Å": {"Si45": "H74 1.49, Si54 2.32, Si30 2.33, Si46 2.33", "Si46": "Cl72 2.08, Si43 2.33, Si45 2.33, Si37 2.34", "Cl73": "Si48 2.08", "H74": "Si45 1.49"}, "loewdin_charges_e": {"Si45": 0.14, "Si46": 0.38, "Cl73": -0.23, "H74": -0.1, "mean of all atoms": 0.04}, "gap_eV": {"r²SCAN+rVV10": 1.41, "HSE06-D3(BJ)": 1.84}, "dipole_e_Å": -0.23, "other_bonds_since_the_reactants": "Si48–Cl73 formed, and Si45–Si48 parted"}, {"state": "intermediate 2", "is": "a minimum", "energy_eV": 1.49, "lengths_Å": {"Si46–Cl73": 2.15, "Si45–H74": 1.61, "Cl73–H74": 2.75, "Si46–Si45": 2.49}, "other_bonds_since_the_reactants": "Si48–H74 formed, and Si45–Si48 parted"}, {"state": "saddle 2", "is": "a saddle", "energy_eV": 1.64, "lengths_Å": {"Si46–Cl73": 2.12, "Si45–H74": 1.54, "Cl73–H74": 2.67, "Si46–Si45": 2.78}, "angles_deg": {"H74–Cl73–Si46": 65, "Si45–Si46–Cl73": 76, "Cl73–H74–Si45": 89, "Si46–Si45–H74": 67}, "imaginary_wavenumber_per_cm": 289, "stiff_vibrations_per_cm": [1859, 2191, 2193], "bonded_neighbours_Å": {"Si45": "H74 1.54, Si30 2.32, Si54 2.34, Si48 2.64, Si46 2.78", "Si46": "Cl73 2.12, Cl72 2.18, Si43 2.37, Si37 2.38, Si45 2.78", "Cl73": "Si46 2.12", "H74": "Si45 1.54, Si48 1.77"}, "loewdin_charges_e": {"Si45": 0.04, "Si46": 0.56, "Cl73": -0.24, "H74": 0.01, "mean of all atoms": 0.04}, "gap_eV": {"r²SCAN+rVV10": 1.36, "HSE06-D3(BJ)": 1.76}, "dipole_e_Å": -0.28, "other_bonds_since_the_reactants": "Si48–H74 formed"}, {"state": "the path's end", "is": "a minimum", "energy_eV": 0.24, "lengths_Å": {"Si46–Cl73": 2.09, "Si45–H74": 1.5, "Cl73–H74": 2.7, "Si46–Si45": 3.36}, "stiff_vibrations_per_cm": [2043, 2173, 2175], "bonded_neighbours_Å": {"Si45": "H74 1.50, Si30 2.31, Si54 2.33, Si48 2.33", "Si46": "Cl73 2.09, Cl72 2.11, Si37 2.38, Si43 2.38", "Cl73": "Si46 2.09", "H74": "Si45 1.50"}, "loewdin_charges_e": {"Si45": 0.18, "Si46": 0.64, "Cl73": -0.22, "H74": -0.11, "mean of all atoms": 0.04}, "gap_eV": {"r²SCAN+rVV10": 1.48, "HSE06-D3(BJ)": 1.9}, "dipole_e_Å": -0.2}]}, "structures": {"about": "Positions in Å of the reacting groups and the atoms that hold them, with the vacuum along +z. The minima and saddles are r²SCAN+rVV10's. The slab is periodic in its plane, so two bonded atoms may be printed a cell apart.", "the path's start": "Si30 3.84 2.22 11.40; Si37 5.78 5.55 13.76; Si43 1.92 5.55 13.77; Si45 3.84 2.21 13.75; Si46 3.85 4.44 14.49; Si48 5.76 1.11 14.51; Si54 1.92 1.11 14.54; Cl72 3.89 4.40 16.58; Cl73 7.46 2.36 18.32; H74 6.60 2.09 17.40", "saddle 1": "Si30 3.89 2.21 11.47; Si37 5.76 5.54 13.85; Si43 1.87 5.59 13.68; Si45 3.74 2.29 13.87; Si46 3.75 4.56 14.59; Si48 6.02 0.94 14.71; Si54 1.88 1.07 14.59; Cl72 3.26 4.94 16.57; Cl73 5.80 2.99 16.61; H74 4.92 2.15 15.08", "saddle 2": "Si30 3.87 2.21 11.35; Si37 5.75 5.59 13.90; Si43 1.89 5.60 13.88; Si45 3.65 2.46 13.65; Si46 3.81 4.85 15.05; Si48 5.77 1.08 14.44; Si54 1.95 1.11 14.53; Cl72 3.81 6.38 16.60; Cl73 3.78 3.37 16.57; H74 5.03 2.68 14.30", "the path's end": "Si30 3.84 2.15 11.31; Si37 5.78 5.64 13.92; Si43 1.91 5.64 13.92; Si45 3.85 2.14 13.62; Si46 3.85 5.10 15.20; Si48 5.77 1.14 14.49; Si54 1.92 1.15 14.49; Cl72 3.84 6.50 16.77; Cl73 3.85 3.44 16.46; H74 3.85 3.63 13.77"}, "notes_on_the_results": {"doubts": ["Intermediate 2 lies 1.43 eV above intermediate 1. No path up to it was converged, so a higher saddle may lie there.", "By intermediate 1, Si45–Si48 parted too. The equation doesn't show that, and the energies include it.", "Another proposed path, which might be lower, came to nothing in DFT. It reacted in another way first."]}, "run_times": ["r²SCAN+rVV10 relaxation, with the learned potential PET-MAD choosing the steps, 7 runs (72 to 74 atoms): 19 to 93 s each on 16 vCPUs (AMD EPYC, Intel Xeon).", "r²SCAN+rVV10 single point, with a search for lower electronic states, 13 runs (72 to 74 atoms): 41 to 108 s each on 16 vCPUs (AMD EPYC, Intel Xeon).", "search for the step's paths with the learned potential PET-MAD and D3(BJ) (74 atoms): 1,244 s on 16 vCPUs (Intel Xeon).", "starts for a second search with the learned potential PET-MAD and D3(BJ) (74 atoms): 197 s on 8 vCPUs (AMD EPYC).", "searches for saddles and their ends with a learned potential, and not DFT (74 atoms): 17 s on one shared H100.", "single points on a second search's paths with the learned potential PET-MAD and D3(BJ) (74 atoms): 29 s on 4 vCPUs (AMD EPYC).", "r²SCAN+rVV10 relaxation of a molecule in the DFT code, with the learned potential PET-MAD choosing the steps (2 atoms): 11 s on 8 vCPUs (AMD EPYC).", "r²SCAN+rVV10 single point of a molecule in the DFT code, with a search for lower electronic states (2 atoms): 14 s on 8 vCPUs (AMD EPYC).", "r²SCAN+rVV10 search for saddles and their ends in the DFT code, with the learned potential PET-MAD choosing the steps (74 atoms): 1,616 s on 16 vCPUs (AMD EPYC).", "search for the lowest product with the learned potential PET-MAD and D3(BJ) (74 atoms): 173 s on 16 vCPUs (AMD EPYC).", "first guesses at the step's saddles with the learned potential PET-MAD and D3(BJ) (74 atoms): 142 s on 16 vCPUs (Intel Xeon).", "relaxations with a learned potential, and not DFT (74 atoms): 33 s on one shared H100.", "checks of the proposed structures with the learned potential PET-MAD and D3(BJ) (74 atoms): 17 s on 8 vCPUs (AMD EPYC).", "rev-vdW-DF2 single point of a molecule in the DFT code, with a search for lower electronic states (2 atoms): 8 s on 8 vCPUs (AMD EPYC).", "RPBE single point of a molecule in the DFT code, with a search for lower electronic states (2 atoms): 5 s on 8 vCPUs (AMD EPYC).", "HSE06-D3(BJ) single point of a molecule in the DFT code, with a search for lower electronic states (2 atoms): 11 s on 8 vCPUs (AMD EPYC).", "ωB97M-V single point of a molecule in the DFT code, with a search for lower electronic states (2 atoms): 29 s on 8 vCPUs (AMD EPYC).", "rev-vdW-DF2 single point, with a search for lower electronic states, 2 runs (72 to 74 atoms): 30 to 33 s each on 16 vCPUs (AMD EPYC).", "RPBE single point, with a search for lower electronic states, 2 runs (72 to 74 atoms): 22 to 24 s each on 16 vCPUs (AMD EPYC).", "HSE06-D3(BJ) single point, with a search for lower electronic states, 2 runs (72 to 74 atoms): 12 s each on one H200.", "ωB97M-V single point, with a search for lower electronic states, 2 runs (72 to 74 atoms): 29 to 30 s each on one H200.", "rev-vdW-DF2 single points on 4 structures in the DFT code, with a search for lower electronic states (74 atoms): 423 s on 16 vCPUs (Intel Xeon).", "RPBE single points on 4 structures in the DFT code, with a search for lower electronic states (74 atoms): 96 s on 16 vCPUs (AMD EPYC).", "HSE06-D3(BJ) single points on 4 structures in the DFT code, with a search for lower electronic states (74 atoms): 45 s on one H200.", "ωB97M-V single points on 4 structures in the DFT code, with a search for lower electronic states (74 atoms): 114 s on one H200.", "r²SCAN+rVV10 force constants by finite differences in the DFT code, 6 runs (72 to 74 atoms): 389 to 1,059 s each on 16 vCPUs (AMD EPYC, Intel Xeon).", "r²SCAN+rVV10 force constants by finite differences in the DFT code (2 atoms): 21 s on 8 vCPUs (AMD EPYC)."]}